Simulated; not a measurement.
{"material": "amorphous SiO₂/largely crystalline HfO₂ with an oxide layer of 50% Nb and 50% Ta", "family": "dipole layers between amorphous silica and largely crystalline hafnia", "design": {"dopant": "Nb", "codopant": "Ta", "share": 50}, "added_cations_1e14_per_cm2": {"Nb": 3.63, "Ta": 3.63}, "method": "Learned potentials made this structure. NEP89 quenched the two films, and PET-MAD relaxed them, and then, with every mass set to 25 u, melted the middle of the stack at 5000 K, held it at 3200 K for 4.5 ps, cooled it to 1400 K in 9 ps and then to 100 K, and relaxed it. r²SCAN at 500 eV (PAW, Γ point, dipole correction) then relaxed it for up to 12 steps, towards 0.12 eV/Å. Atoms tagged 0 stayed where the potentials put them, and those tagged 2 moved as one body. The undoped stacks' and crystalline oxides' values were calculated beforehand in the DFT code, with the same PAW files. A threshold shift is the vacuum step of a blank, which is the same stack with a layer of HfO₂, less this stack's.", "check_against_measurements": "This method missed its check: for six elements, differences between mean shifts were 0.32 V off, where 0.25 was allowed and predicting no change gives 0.44. That supports a large change's direction, and not its size. The other quantities are unchecked. No measured shift was compared for Nb.", "limits": "There is no silicon channel, gate metal or fixed charge, and the layer was put at the interface by hand. The potentials have no explicit long-range electrostatics. PET-MAD's energies favour large dipoles more than r²SCAN's do, so it probably exaggerates differences between layers. The slab's free faces can set its gap. The melt's height is fixed by an assumed volume for each oxide, which the added thickness mostly repeats.", "note": "This is one small glass. Its step scatters from glass to glass by 0.6 to 1.2 V, depending on the layer, so only the mean of many is a prediction. A state's shares are as the DFT code divides it among the atoms, and another division would give other shares.", "zero_of_the_shifts": "The blank only adds HfO₂ to HfO₂, which should shift nothing, yet its vacuum step lies 0.26 ± 0.05 V from that of the stack with no layer, for an unknown cause. So the zero of these shifts is unsure by about that much, and those from the blank were mostly more negative than the measured ones. This layer's mean shift is negative from the blank and positive from the stack with no layer, so the calculation doesn't show which way it moves a threshold.", "threshold_shift_of_all_cells_V": {"mean": -0.201, "standard_error": 0.067, "cells": 128, "mean_from_the_stack_with_no_layer": 0.063}, "r2SCAN": {"vacuum_step_hafnia_less_silica_eV": -2.154, "slab_gap_eV": 2.792, "highest_filled_state_shares": {"Si": 0.02, "O": 0.95, "Hf": 0.01, "Ta": 0.01, "Nb": 0.0}, "lowest_empty_state_shares": {"Si": 0.01, "O": 0.31, "Hf": 0.02, "Ta": 0.02, "Nb": 0.65}, "threshold_shift_V": 0.553, "largest_force_left_eV_per_angstrom": 0.099, "dopants": {"Nb": {"effective_coordination_number": 4.68, "oxygen_bond_angstrom": 1.925, "share_of_its_oxygens_on_Si": 0.22, "share_of_its_oxygens_on_Hf": 0.5}, "Ta": {"effective_coordination_number": 5.17, "oxygen_bond_angstrom": 1.938, "share_of_its_oxygens_on_Si": 0.2, "share_of_its_oxygens_on_Hf": 0.6}}, "Si_O_Si_bridges": 43, "oxygens_on_one_Si": 10, "O_O_bonds": 0}, "structure_from_the_learned_potentials": {"cell_angstrom": [10.5, 10.5, 30.0], "elements": "Si Si Si Si O Si O O O O O O O O Si O Si O O O O Si Si O Si O Si Si O Si O Si O O Si O O Si Si O Si O O O Si O Si O O O O O O O O Si O O O Si O O O O O O Si O O O Si O O O O Hf Hf Hf O O Hf O Hf O Hf O O Hf O O Hf Hf O O Hf Hf O O Hf Hf O O O O Hf O O Hf O Hf O O Hf O O O O O O O Hf O O O O Hf Hf O O O O O Hf Hf O O O O O O O O Hf Hf O O Ta O O O Nb Ta O O Ta Nb Ta O O O Nb O O Nb O O O O O O O O", "tags": "1011010101001010100110011001000000101001000111001101111100101101010111101222222221111221111221211111112211122121212122121112112122111222121222221111111111111111111111111111", "positions_angstrom": [[4.345, 7.135, 14.096], [0.029, 0.477, 6.401], [5.441, 1.959, 11.985], [1.938, 0.488, 10.055], [0.359, 4.674, 5.762], [10.201, 2.875, 12.785], [9.82, 3.483, 7.784], [6.768, 1.224, 11.374], [0.684, 6.24, 7.972], [5.527, 8.064, 14.696], [0.181, 1.954, 5.75], [3.672, 9.9, 8.054], [9.873, 7.665, 10.302], [10.15, 7.222, 5.773], [4.338, 3.903, 9.688], [7.643, 7.976, 5.851], [10.24, 6.345, 9.317], [6.54, 6.491, 7.649], [8.519, 3.264, 5.481], [3.306, 10.116, 10.396], [1.346, 7.76, 12.161], [5.299, 6.483, 8.661], [2.772, 0.63, 7.452], [0.812, 5.551, 14.372], [8.241, 1.519, 10.743], [7.267, 3.893, 7.704], [9.726, 9.904, 8.922], [1.736, 4.611, 11.046], [4.418, 3.445, 8.153], [9.18, 8.419, 6.278], [9.658, 9.838, 5.602], [4.358, 3.107, 6.582], [4.987, 6.878, 5.57], [2.139, 1.494, 8.68], [9.706, 5.562, 13.988], [1.559, 10.446, 6.61], [9.033, 6.004, 18.472], [0.732, 6.16, 6.342], [6.57, 6.749, 6.061], [5.204, 8.062, 9.21], [3.713, 6.039, 6.233], [9.44, 8.628, 7.897], [3.912, 6.239, 7.837], [4.928, 2.831, 10.708], [3.811, 8.923, 9.4], [3.934, 7.724, 12.645], [8.556, 4.02, 8.658], [9.779, 0.637, 7.846], [1.612, 10.154, 14.125], [9.515, 6.623, 12.78], [2.232, 6.563, 5.84], [9.216, 1.874, 11.99], [5.226, 5.311, 9.79], [9.938, 9.239, 12.629], [8.302, 2.911, 9.839], [10.26, 7.822, 11.916], [7.074, 5.351, 5.41], [8.817, 5.601, 8.982], [4.257, 0.971, 12.582], [9.993, 3.36, 6.173], [0.651, 5.548, 10.336], [1.698, 1.185, 11.476], [3.708, 4.437, 5.885], [0.724, 9.937, 9.626], [3.584, 1.677, 6.494], [9.334, 4.047, 13.585], [7.146, 3.866, 6.079], [2.744, 3.975, 9.977], [2.934, 7.675, 10.079], [8.67, 0.099, 9.992], [2.758, 7.223, 11.631], [5.812, 2.971, 5.849], [0.701, 0.3, 20.901], [0.777, 6.624, 24.537], [7.78, 6.624, 24.53], [4.28, 0.005, 23.059], [6.029, 2.67, 24.16], [7.779, 0.007, 23.061], [6.029, 4.14, 22.767], [9.532, 6.668, 22.574], [9.528, 2.669, 24.166], [9.701, 8.417, 18.67], [0.848, 9.616, 19.245], [4.297, 5.503, 20.971], [9.447, 6.791, 20.403], [6.03, 6.668, 22.574], [9.53, 4.14, 22.775], [2.525, 1.499, 17.106], [10.494, 8.316, 15.73], [9.582, 0.654, 15.546], [4.42, 3.688, 14.435], [7.78, 5.255, 23.056], [7.775, 3.817, 24.587], [0.617, 5.477, 20.529], [0.78, 5.257, 23.062], [6.169, 1.8, 20.512], [8.207, 9.216, 14.334], [4.258, 8.028, 20.661], [7.818, 9.516, 19.216], [2.616, 1.78, 20.566], [0.809, 2.84, 16.97], [0.902, 0.281, 17.325], [2.526, 1.42, 22.577], [2.528, 9.393, 22.776], [9.477, 1.844, 20.493], [9.422, 0.488, 18.856], [0.739, 6.019, 17.264], [0.777, 0.007, 23.062], [6.031, 1.417, 22.576], [6.082, 6.901, 20.42], [2.526, 6.671, 22.578], [5.62, 2.926, 18.749], [4.279, 5.256, 23.058], [6.405, 0.516, 18.9], [4.281, 6.622, 24.532], [0.768, 8.035, 20.632], [9.528, 9.392, 22.77], [4.28, 3.815, 24.585], [2.566, 8.464, 18.85], [6.03, 9.389, 22.77], [4.293, 9.616, 19.229], [7.854, 0.249, 20.911], [7.939, 2.029, 17.106], [0.779, 1.374, 24.537], [2.521, 0.439, 19.124], [0.919, 4.137, 18.91], [2.529, 2.669, 24.162], [2.777, 3.009, 18.678], [7.778, 9.066, 24.587], [0.776, 9.067, 24.588], [7.853, 8.106, 20.59], [7.791, 2.82, 20.737], [2.518, 6.994, 20.392], [2.528, 7.919, 24.164], [4.28, 9.064, 24.586], [0.779, 3.817, 24.59], [2.744, 5.466, 18.975], [7.779, 1.374, 24.536], [4.385, 0.315, 20.867], [4.278, 1.373, 24.531], [2.529, 4.142, 22.773], [9.529, 1.42, 22.58], [6.03, 7.918, 24.16], [9.528, 7.918, 24.16], [9.714, 3.047, 18.796], [0.596, 1.989, 13.771], [6.901, 9.044, 15.494], [4.349, 0.598, 17.512], [7.774, 5.674, 20.953], [2.957, 3.206, 13.194], [1.943, 5.948, 15.781], [6.044, 1.713, 17.191], [3.083, 7.313, 15.168], [5.635, 5.62, 18.887], [4.342, 4.368, 19.376], [9.417, 7.05, 17.012], [2.465, 1.388, 13.296], [3.068, 1.66, 15.219], [4.794, 5.606, 14.12], [0.929, 2.873, 20.556], [9.826, 1.615, 17.189], [8.989, 6.052, 15.41], [5.336, 3.002, 16.116], [10.358, 9.739, 14.472], [7.829, 8.291, 16.984], [5.784, 2.942, 13.224], [6.374, 0.24, 15.901], [2.992, 4.537, 15.981], [0.716, 3.663, 11.818], [4.31, 2.947, 20.808], [6.004, 8.511, 18.945], [2.705, 5.622, 11.876]]}, "structure_after_r2SCAN": {"cell_angstrom": [10.5, 10.5, 30.0], "elements": "Si Si Si Si O Si O O O O O O O O Si O Si O O O O Si Si O Si O Si Si O Si O Si O O Si O O Si Si O Si O O O Si O Si O O O O O O O O Si O O O Si O O O O O O Si O O O Si O O O O Hf Hf Hf O O Hf O Hf O Hf O O Hf O O Hf Hf O O Hf Hf O O Hf Hf O O O O Hf O O Hf O Hf O O Hf O O O O O O O Hf O O O O Hf Hf O O O O O Hf Hf O O O O O O O O Hf Hf O O Ta O O O Nb Ta O O Ta Nb Ta O O O Nb O O Nb O O O O O O O O", "tags": "1011010101001010100110011001000000101001000111001101111100101101010111101222222221111221111221211111112211122121212122121112112122111222121222221111111111111111111111111111", "positions_angstrom": [[4.426, 7.29, 13.932], [0.029, 0.477, 6.401], [5.497, 2.001, 11.902], [1.938, 0.482, 10.022], [0.359, 4.674, 5.762], [10.222, 2.947, 12.709], [9.82, 3.483, 7.784], [6.813, 1.222, 11.352], [0.684, 6.24, 7.972], [5.572, 8.253, 14.564], [0.181, 1.954, 5.75], [3.672, 9.9, 8.054], [9.868, 7.74, 10.214], [10.15, 7.222, 5.773], [4.346, 3.932, 9.664], [7.643, 7.976, 5.851], [10.233, 6.373, 9.292], [6.54, 6.491, 7.649], [8.519, 3.264, 5.481], [3.296, 10.106, 10.393], [1.367, 7.826, 12.124], [5.299, 6.483, 8.661], [2.772, 0.63, 7.452], [0.81, 5.634, 14.156], [8.285, 1.524, 10.737], [7.267, 3.893, 7.704], [9.726, 9.904, 8.922], [1.752, 4.676, 11.01], [4.418, 3.445, 8.153], [9.18, 8.419, 6.278], [9.658, 9.838, 5.602], [4.358, 3.107, 6.582], [4.987, 6.878, 5.57], [2.139, 1.494, 8.68], [9.701, 5.65, 13.814], [1.559, 10.446, 6.61], [9.081, 6.203, 18.238], [0.732, 6.16, 6.342], [6.57, 6.749, 6.061], [5.194, 8.06, 9.227], [3.713, 6.039, 6.233], [9.44, 8.628, 7.897], [3.912, 6.239, 7.837], [4.966, 2.822, 10.617], [3.804, 8.925, 9.38], [3.992, 7.827, 12.466], [8.556, 4.02, 8.658], [9.779, 0.637, 7.846], [1.726, 10.304, 14.011], [9.488, 6.755, 12.658], [2.232, 6.563, 5.84], [9.264, 1.865, 11.989], [5.241, 5.324, 9.796], [10.047, 9.381, 12.452], [8.328, 2.924, 9.854], [10.29, 7.912, 11.802], [7.074, 5.351, 5.41], [8.817, 5.601, 8.982], [4.302, 1.034, 12.482], [9.993, 3.36, 6.173], [0.672, 5.673, 10.36], [1.691, 1.236, 11.41], [3.708, 4.437, 5.885], [0.732, 9.936, 9.61], [3.584, 1.677, 6.494], [9.312, 4.139, 13.421], [7.146, 3.866, 6.079], [2.756, 4.037, 9.945], [2.87, 7.691, 9.982], [8.688, 0.099, 9.997], [2.761, 7.28, 11.548], [5.812, 2.971, 5.849], [0.922, 0.507, 20.566], [1.05, 6.85, 24.2], [8.054, 6.85, 24.193], [4.554, 0.231, 22.722], [6.303, 2.896, 23.823], [8.053, 0.233, 22.724], [6.303, 4.366, 22.43], [9.805, 6.895, 22.237], [9.802, 2.895, 23.829], [9.93, 8.594, 18.372], [1.08, 9.816, 18.918], [4.588, 5.722, 20.633], [9.694, 7.016, 20.092], [6.304, 6.894, 22.237], [9.804, 4.366, 22.439], [2.79, 1.668, 16.859], [10.721, 8.255, 15.489], [9.693, 0.59, 15.366], [4.481, 3.847, 14.241], [8.054, 5.481, 22.72], [8.049, 4.043, 24.25], [0.879, 5.705, 20.18], [1.053, 5.483, 22.725], [6.472, 2.032, 20.169], [8.339, 9.14, 14.093], [4.486, 8.238, 20.339], [8.082, 9.728, 18.89], [2.92, 2.022, 20.241], [1.064, 2.987, 16.659], [1.184, 0.443, 16.993], [2.8, 1.647, 22.24], [2.802, 9.619, 22.439], [9.764, 2.059, 20.159], [9.691, 0.694, 18.504], [0.816, 6.1, 17.092], [1.051, 0.233, 22.726], [6.305, 1.643, 22.24], [6.344, 7.13, 20.093], [2.799, 6.897, 22.242], [5.924, 3.16, 18.442], [4.553, 5.482, 22.721], [6.822, 0.825, 18.513], [4.555, 6.848, 24.196], [1.028, 8.258, 20.318], [9.802, 9.618, 22.434], [4.554, 4.041, 24.248], [2.794, 8.654, 18.511], [6.304, 9.615, 22.433], [4.491, 9.801, 18.921], [8.124, 0.469, 20.584], [8.237, 2.338, 16.684], [1.052, 1.601, 24.2], [2.76, 0.631, 18.838], [1.19, 4.33, 18.566], [2.803, 2.895, 23.826], [3.064, 3.21, 18.356], [8.052, 9.292, 24.25], [1.05, 9.293, 24.251], [8.103, 8.335, 20.286], [8.084, 3.043, 20.438], [2.752, 7.19, 20.05], [2.802, 8.146, 23.827], [4.554, 9.29, 24.25], [1.053, 4.043, 24.253], [3.019, 5.669, 18.642], [8.053, 1.6, 24.199], [4.674, 0.546, 20.518], [4.552, 1.599, 24.195], [2.803, 4.368, 22.437], [9.802, 1.646, 22.243], [6.303, 8.144, 23.823], [9.802, 8.144, 23.823], [9.986, 3.247, 18.475], [0.684, 2.189, 13.745], [7.025, 9.216, 15.239], [4.643, 0.792, 17.256], [8.019, 5.902, 20.644], [3.038, 3.341, 12.945], [1.945, 6.133, 15.531], [6.344, 1.934, 16.846], [3.124, 7.474, 14.948], [5.899, 5.881, 18.537], [4.64, 4.595, 19.032], [9.475, 7.178, 16.762], [2.529, 1.539, 13.141], [3.298, 1.893, 14.988], [4.903, 5.769, 13.957], [1.22, 3.089, 20.24], [10.074, 1.796, 16.848], [8.994, 6.121, 15.242], [5.467, 3.246, 15.92], [10.517, 9.745, 14.294], [7.977, 8.501, 16.749], [5.85, 3.028, 13.098], [6.635, 0.488, 15.545], [3.026, 4.747, 15.713], [0.697, 3.679, 11.665], [4.593, 3.189, 20.486], [6.243, 8.791, 18.663], [2.716, 5.691, 11.847]]}, "run_times": ["melt and quench of 2 cells with the learned potential PET-MAD, 64 runs (172 atoms): 2,566 to 5,999 s each on 4 vCPUs (AMD EPYC, Intel Xeon).", "r²SCAN relaxation, 128 runs (172 atoms): 135 to 1,030 s each on 16 vCPUs (AMD EPYC, Intel Xeon).", "HSE06 single point, 4 runs (172 atoms): 442 to 1,088 s each on 16 vCPUs (AMD EPYC, Intel Xeon)."]}